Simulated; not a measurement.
{"formula": "CaB3O5(OH)", "space_group": "Pna2_1", "property": "infrared spectrum", "method": {"name": "r²SCAN, from the harmonic vibrations at Γ and the Born charges", "program": "dft", "known_error": "In our tests of r²SCAN on 200 measured infrared and Raman lines of 41 crystals, half of the frequencies were within 1.6% and nine in ten within 7%, soft ones worst, but no intensity was compared with a measurement."}, "notes": ["By symmetry, the optical modes are 33A2, seen in Raman spectra alone; and 32A1 + 32B1 + 32B2, seen in both Raman and infrared spectra.", "Only a few kinds of bond are examined in naming a mode's motion, so it may also stretch others.", "The lines are at their harmonic, transverse frequencies. Stability away from Γ wasn't calculated. Intensities are areas, averaged over directions and for a mole of the formula as it's written. A relative one has the largest as 100, and is null where symmetry forbids the line. Brackets give the direction of the field that is absorbed. Only the main shares of the kinetic energy are given.", "Harmonic stretches of bonds to H lie several per cent above the real ones.", "The remaining notes are on the crystal's structure and ground state.", "The gap in r²SCAN is typically 20 to 30% too narrow, by our tests."], "values": {"infrared_active_lines": 96, "strongest_line_cm-1": 936, "its_intensity_km_per_mol": 1197, "total_intensity_km_per_mol": 9559, "highest_polar_longitudinal_frequency_cm-1": 3607, "lines": [{"frequency_cm-1": 90, "symmetry": "A2", "relative_intensity": null, "raman_active": true, "kinetic_energy": "O 51%, Ca 35%"}, {"frequency_cm-1": 97, "symmetry": "B1 (∥ a)", "relative_intensity": 0, "raman_active": true, "kinetic_energy": "O 58%, Ca 27%"}, {"frequency_cm-1": 107, "symmetry": "B2 (∥ b)", "relative_intensity": 0, "raman_active": true, "kinetic_energy": "O 74%, B 25%"}, {"frequency_cm-1": 109, "symmetry": "A1 (∥ c)", "relative_intensity": 1, "raman_active": true, "kinetic_energy": "O 52%, Ca 29%, B 19%"}, {"frequency_cm-1": 123, "symmetry": "B1 (∥ a)", "relative_intensity": 1, "raman_active": true, "kinetic_energy": "Ca 78%, O 20%"}, {"frequency_cm-1": 123, "symmetry": "B2 (∥ b)", "relative_intensity": 0, "raman_active": true, "kinetic_energy": "Ca 86%"}, {"frequency_cm-1": 136, "symmetry": "A2", "relative_intensity": null, "raman_active": true, "kinetic_energy": "Ca 55%, O 36%"}, {"frequency_cm-1": 144, "symmetry": "A1 (∥ c)", "relative_intensity": 2, "raman_active": true, "kinetic_energy": "Ca 50%, O 43%"}, {"frequency_cm-1": 156, "symmetry": "A2", "relative_intensity": null, "raman_active": true, "kinetic_energy": "O 64%, Ca 22%"}, {"frequency_cm-1": 159, "symmetry": "A1 (∥ c)", "relative_intensity": 7, "raman_active": true, "kinetic_energy": "O 48%, Ca 40%"}, {"frequency_cm-1": 177, "symmetry": "B1 (∥ a)", "relative_intensity": 0, "raman_active": true, "kinetic_energy": "O 51%, Ca 41%"}, {"frequency_cm-1": 189, "symmetry": "B1 (∥ a)", "relative_intensity": 3, "raman_active": true, "kinetic_energy": "O 66%, Ca 29%"}, {"frequency_cm-1": 190, "symmetry": "B2 (∥ b)", "relative_intensity": 5, "raman_active": true, "kinetic_energy": "O 75%, Ca 16%"}, {"frequency_cm-1": 199, "symmetry": "A1 (∥ c)", "relative_intensity": 1, "raman_active": true, "kinetic_energy": "O 78%"}, {"frequency_cm-1": 208, "symmetry": "A2", "relative_intensity": null, "raman_active": true, "kinetic_energy": "O 81%"}, {"frequency_cm-1": 210, "symmetry": "A2", "relative_intensity": null, "raman_active": true, "kinetic_energy": "Ca 64%, O 31%"}, {"frequency_cm-1": 214, "symmetry": "B2 (∥ b)", "relative_intensity": 0, "raman_active": true, "kinetic_energy": "O 77%"}, {"frequency_cm-1": 217, "symmetry": "A1 (∥ c)", "relative_intensity": 0, "raman_active": true, "kinetic_energy": "Ca 46%, O 45%"}, {"frequency_cm-1": 218, "symmetry": "B2 (∥ b)", "relative_intensity": 9, "raman_active": true, "kinetic_energy": "O 62%, Ca 32%"}, {"frequency_cm-1": 223, "symmetry": "A1 (∥ c)", "relative_intensity": 0, "raman_active": true, "kinetic_energy": "O 67%, Ca 21%"}, {"frequency_cm-1": 225, "symmetry": "B1 (∥ a)", "relative_intensity": 0, "raman_active": true, "kinetic_energy": "O 82%, B 15%"}, {"frequency_cm-1": 226, "symmetry": "A2", "relative_intensity": null, "raman_active": true, "kinetic_energy": "O 75%"}, {"frequency_cm-1": 227, "symmetry": "B2 (∥ b)", "relative_intensity": 2, "raman_active": true, "kinetic_energy": "O 68%, Ca 21%"}, {"frequency_cm-1": 242, "symmetry": "B1 (∥ a)", "relative_intensity": 1, "raman_active": true, "kinetic_energy": "O 86%"}, {"frequency_cm-1": 245, "symmetry": "A2", "relative_intensity": null, "raman_active": true, "kinetic_energy": "O 83%"}, {"frequency_cm-1": 252, "symmetry": "A2", "relative_intensity": null, "raman_active": true, "kinetic_energy": "Ca 75%, O 23%"}, {"frequency_cm-1": 256, "symmetry": "B2 (∥ b)", "relative_intensity": 0, "raman_active": true, "kinetic_energy": "Ca 75%, O 23%"}, {"frequency_cm-1": 273, "symmetry": "A2", "relative_intensity": null, "raman_active": true, "kinetic_energy": "O 76%, B 18%"}, {"frequency_cm-1": 275, "symmetry": "A1 (∥ c)", "relative_intensity": 3, "raman_active": true, "kinetic_energy": "O 50%, Ca 49%"}, {"frequency_cm-1": 275, "symmetry": "B1 (∥ a)", "relative_intensity": 1, "raman_active": true, "kinetic_energy": "O 55%, Ca 31%"}, {"frequency_cm-1": 285, "symmetry": "A1 (∥ c)", "relative_intensity": 0, "raman_active": true, "kinetic_energy": "O 92%"}, {"frequency_cm-1": 296, "symmetry": "B1 (∥ a)", "relative_intensity": 11, "raman_active": true, "kinetic_energy": "O 62%, Ca 33%"}, {"frequency_cm-1": 307, "symmetry": "B2 (∥ b)", "relative_intensity": 1, "raman_active": true, "kinetic_energy": "O 82%"}, {"frequency_cm-1": 321, "symmetry": "A2", "relative_intensity": null, "raman_active": true, "kinetic_energy": "O 92%"}, {"frequency_cm-1": 331, "symmetry": "A1 (∥ c)", "relative_intensity": 1, "raman_active": true, "kinetic_energy": "O 82%"}, {"frequency_cm-1": 344, "symmetry": "B2 (∥ b)", "relative_intensity": 0, "raman_active": true, "kinetic_energy": "O 85%"}, {"frequency_cm-1": 344, "symmetry": "B1 (∥ a)", "relative_intensity": 5, "raman_active": true, "kinetic_energy": "O 72%, Ca 22%"}, {"frequency_cm-1": 385, "symmetry": "B1 (∥ a)", "relative_intensity": 0, "raman_active": true, "kinetic_energy": "O 79%, B 19%"}, {"frequency_cm-1": 390, "symmetry": "A2", "relative_intensity": null, "raman_active": true, "kinetic_energy": "O 77%, B 16%"}, {"frequency_cm-1": 398, "symmetry": "B2 (∥ b)", "relative_intensity": 0, "raman_active": true, "kinetic_energy": "O 83%"}, {"frequency_cm-1": 411, "symmetry": "A1 (∥ c)", "relative_intensity": 0, "raman_active": true, "kinetic_energy": "O 85%"}, {"frequency_cm-1": 421, "symmetry": "A1 (∥ c)", "relative_intensity": 0, "raman_active": true, "kinetic_energy": "O 79%, B 15%"}, {"frequency_cm-1": 422, "symmetry": "A2", "relative_intensity": null, "raman_active": true, "kinetic_energy": "O 92%"}, {"frequency_cm-1": 425, "symmetry": "B1 (∥ a)", "relative_intensity": 0, "raman_active": true, "kinetic_energy": "O 91%"}, {"frequency_cm-1": 427, "symmetry": "B2 (∥ b)", "relative_intensity": 1, "raman_active": true, "kinetic_energy": "O 76%"}, {"frequency_cm-1": 457, "symmetry": "B2 (∥ b)", "relative_intensity": 0, "raman_active": true, "kinetic_energy": "O 93%"}, {"frequency_cm-1": 463, "symmetry": "A1 (∥ c)", "relative_intensity": 0, "raman_active": true, "kinetic_energy": "O 89%"}, {"frequency_cm-1": 485, "symmetry": "B1 (∥ a)", "relative_intensity": 0, "raman_active": true, "kinetic_energy": "O 85%"}, {"frequency_cm-1": 487, "symmetry": "A1 (∥ c)", "relative_intensity": 0, "raman_active": true, "kinetic_energy": "O 84%"}, {"frequency_cm-1": 488, "symmetry": "A2", "relative_intensity": null, "raman_active": true, "kinetic_energy": "O 84%"}, {"frequency_cm-1": 496, "symmetry": "B2 (∥ b)", "relative_intensity": 0, "raman_active": true, "kinetic_energy": "O 83%"}, {"frequency_cm-1": 497, "symmetry": "A2", "relative_intensity": null, "raman_active": true, "kinetic_energy": "O 86%"}, {"frequency_cm-1": 497, "symmetry": "B1 (∥ a)", "relative_intensity": 0, "raman_active": true, "kinetic_energy": "O 87%"}, {"frequency_cm-1": 533, "symmetry": "A1 (∥ c)", "relative_intensity": 5, "raman_active": true, "kinetic_energy": "O 73%, B 21%"}, {"frequency_cm-1": 538, "symmetry": "B2 (∥ b)", "relative_intensity": 3, "raman_active": true, "kinetic_energy": "O 76%, B 22%"}, {"frequency_cm-1": 549, "symmetry": "A2", "relative_intensity": null, "raman_active": true, "kinetic_energy": "O 64%, B 21%"}, {"frequency_cm-1": 559, "symmetry": "B1 (∥ a)", "relative_intensity": 0, "raman_active": true, "kinetic_energy": "O 75%, B 23%"}, {"frequency_cm-1": 578, "symmetry": "A1 (∥ c)", "relative_intensity": 17, "raman_active": true, "kinetic_energy": "O 44%, H 43%"}, {"frequency_cm-1": 590, "symmetry": "A2", "relative_intensity": null, "raman_active": true, "kinetic_energy": "O 46%, H 41%"}, {"frequency_cm-1": 609, "symmetry": "B2 (∥ b)", "relative_intensity": 0, "raman_active": true, "kinetic_energy": "O 66%, B 32%"}, {"frequency_cm-1": 625, "symmetry": "B1 (∥ a)", "relative_intensity": 0, "raman_active": true, "kinetic_energy": "O 67%, B 31%"}, {"frequency_cm-1": 634, "symmetry": "A1 (∥ c)", "relative_intensity": 11, "raman_active": true, "kinetic_energy": "B 39%, O 39%, H 22%"}, {"frequency_cm-1": 635, "symmetry": "A2", "relative_intensity": null, "raman_active": true, "kinetic_energy": "O 58%, B 36%"}, {"frequency_cm-1": 645, "symmetry": "A1 (∥ c)", "relative_intensity": 7, "raman_active": true, "kinetic_energy": "O 79%, B 18%"}, {"frequency_cm-1": 646, "symmetry": "B2 (∥ b)", "relative_intensity": 0, "raman_active": true, "kinetic_energy": "O 76%, B 21%"}, {"frequency_cm-1": 651, "symmetry": "B1 (∥ a)", "relative_intensity": 0, "raman_active": true, "kinetic_energy": "O 78%, B 21%"}, {"frequency_cm-1": 664, "symmetry": "A2", "relative_intensity": null, "raman_active": true, "kinetic_energy": "O 67%, B 22%"}, {"frequency_cm-1": 675, "symmetry": "B2 (∥ b)", "relative_intensity": 0, "raman_active": true, "kinetic_energy": "O 49%, B 49%"}, {"frequency_cm-1": 678, "symmetry": "B1 (∥ a)", "relative_intensity": 0, "raman_active": true, "kinetic_energy": "O 66%, B 30%"}, {"frequency_cm-1": 685, "symmetry": "A2", "relative_intensity": null, "raman_active": true, "kinetic_energy": "O 65%, B 20%, H 15%"}, {"frequency_cm-1": 692, "symmetry": "A1 (∥ c)", "relative_intensity": 2, "raman_active": true, "kinetic_energy": "B 45%, O 45%"}, {"frequency_cm-1": 703, "symmetry": "B1 (∥ a)", "relative_intensity": 4, "raman_active": true, "kinetic_energy": "O 56%, B 43%"}, {"frequency_cm-1": 707, "symmetry": "A1 (∥ c)", "relative_intensity": 2, "raman_active": true, "kinetic_energy": "O 63%, B 20%, H 16%"}, {"frequency_cm-1": 708, "symmetry": "B2 (∥ b)", "relative_intensity": 3, "raman_active": true, "kinetic_energy": "O 68%, B 29%"}, {"frequency_cm-1": 708, "symmetry": "A2", "relative_intensity": null, "raman_active": true, "kinetic_energy": "O 46%, B 44%"}, {"frequency_cm-1": 755, "symmetry": "B1 (∥ a)", "relative_intensity": 0, "raman_active": true, "kinetic_energy": "O 59%, B 24%, H 17%"}, {"frequency_cm-1": 759, "symmetry": "A2", "relative_intensity": null, "raman_active": true, "kinetic_energy": "O 71%, B 29%"}, {"frequency_cm-1": 760, "symmetry": "B2 (∥ b)", "relative_intensity": 1, "raman_active": true, "kinetic_energy": "O 64%, H 18%, B 18%"}, {"frequency_cm-1": 764, "symmetry": "A1 (∥ c)", "relative_intensity": 0, "raman_active": true, "kinetic_energy": "O 76%, B 24%"}, {"frequency_cm-1": 781, "symmetry": "B2 (∥ b)", "relative_intensity": 4, "raman_active": true, "kinetic_energy": "H 70%, O 19%", "motion": "turns OH groups"}, {"frequency_cm-1": 784, "symmetry": "B1 (∥ a)", "relative_intensity": 0, "raman_active": true, "kinetic_energy": "H 70%, O 19%", "motion": "turns OH groups"}, {"frequency_cm-1": 838, "symmetry": "B1 (∥ a)", "relative_intensity": 13, "raman_active": true, "kinetic_energy": "O 66%, B 32%"}, {"frequency_cm-1": 849, "symmetry": "A1 (∥ c)", "relative_intensity": 12, "raman_active": true, "kinetic_energy": "O 68%, B 32%", "motion": "stretches B–O"}, {"frequency_cm-1": 849, "symmetry": "A2", "relative_intensity": null, "raman_active": true, "kinetic_energy": "O 71%, B 28%"}, {"frequency_cm-1": 850, "symmetry": "B2 (∥ b)", "relative_intensity": 6, "raman_active": true, "kinetic_energy": "O 56%, B 42%", "motion": "stretches B–O"}, {"frequency_cm-1": 874, "symmetry": "B2 (∥ b)", "relative_intensity": 5, "raman_active": true, "kinetic_energy": "O 61%, B 31%", "motion": "stretches B–O"}, {"frequency_cm-1": 877, "symmetry": "A1 (∥ c)", "relative_intensity": 4, "raman_active": true, "kinetic_energy": "B 51%, O 47%", "motion": "stretches B–O"}, {"frequency_cm-1": 883, "symmetry": "B1 (∥ a)", "relative_intensity": 4, "raman_active": true, "kinetic_energy": "O 49%, B 45%", "motion": "stretches B–O"}, {"frequency_cm-1": 885, "symmetry": "A2", "relative_intensity": null, "raman_active": true, "kinetic_energy": "O 51%, B 48%", "motion": "stretches B–O"}, {"frequency_cm-1": 898, "symmetry": "B1 (∥ a)", "relative_intensity": 32, "raman_active": true, "kinetic_energy": "O 49%, B 47%", "motion": "stretches B–O"}, {"frequency_cm-1": 916, "symmetry": "A2", "relative_intensity": null, "raman_active": true, "kinetic_energy": "O 56%, B 44%", "motion": "stretches B–O"}, {"frequency_cm-1": 936, "symmetry": "B2 (∥ b)", "relative_intensity": 100, "raman_active": true, "kinetic_energy": "B 70%, O 27%", "motion": "stretches B–O"}, {"frequency_cm-1": 940, "symmetry": "A1 (∥ c)", "relative_intensity": 11, "raman_active": true, "kinetic_energy": "B 69%, O 30%", "motion": "stretches B–O"}, {"frequency_cm-1": 942, "symmetry": "A2", "relative_intensity": null, "raman_active": true, "kinetic_energy": "B 69%, O 31%", "motion": "stretches B–O"}, {"frequency_cm-1": 945, "symmetry": "B1 (∥ a)", "relative_intensity": 23, "raman_active": true, "kinetic_energy": "B 66%, O 33%", "motion": "stretches B–O"}, {"frequency_cm-1": 950, "symmetry": "A1 (∥ c)", "relative_intensity": 58, "raman_active": true, "kinetic_energy": "B 64%, O 36%", "motion": "stretches B–O"}, {"frequency_cm-1": 953, "symmetry": "B2 (∥ b)", "relative_intensity": 3, "raman_active": true, "kinetic_energy": "B 51%, O 48%", "motion": "stretches B–O"}, {"frequency_cm-1": 959, "symmetry": "B2 (∥ b)", "relative_intensity": 2, "raman_active": true, "kinetic_energy": "B 59%, O 39%", "motion": "stretches B–O"}, {"frequency_cm-1": 963, "symmetry": "A1 (∥ c)", "relative_intensity": 36, "raman_active": true, "kinetic_energy": "B 49%, O 48%", "motion": "stretches B–O"}, {"frequency_cm-1": 986, "symmetry": "B1 (∥ a)", "relative_intensity": 10, "raman_active": true, "kinetic_energy": "B 75%, O 22%", "motion": "stretches B–O"}, {"frequency_cm-1": 1010, "symmetry": "A2", "relative_intensity": null, "raman_active": true, "kinetic_energy": "O 48%, B 48%", "motion": "stretches B–O"}, {"frequency_cm-1": 1016, "symmetry": "A1 (∥ c)", "relative_intensity": 30, "raman_active": true, "kinetic_energy": "O 65%, B 34%", "motion": "stretches B–O"}, {"frequency_cm-1": 1016, "symmetry": "B1 (∥ a)", "relative_intensity": 31, "raman_active": true, "kinetic_energy": "O 66%, B 34%", "motion": "stretches B–O"}, {"frequency_cm-1": 1023, "symmetry": "B2 (∥ b)", "relative_intensity": 6, "raman_active": true, "kinetic_energy": "B 56%, O 37%", "motion": "stretches B–O"}, {"frequency_cm-1": 1039, "symmetry": "B1 (∥ a)", "relative_intensity": 47, "raman_active": true, "kinetic_energy": "B 70%", "motion": "stretches B–O"}, {"frequency_cm-1": 1042, "symmetry": "A2", "relative_intensity": null, "raman_active": true, "kinetic_energy": "B 69%, O 17%", "motion": "stretches B–O"}, {"frequency_cm-1": 1042, "symmetry": "A1 (∥ c)", "relative_intensity": 0, "raman_active": true, "kinetic_energy": "B 71%, H 18%", "motion": "stretches B–O"}, {"frequency_cm-1": 1052, "symmetry": "A2", "relative_intensity": null, "raman_active": true, "kinetic_energy": "B 66%, O 28%", "motion": "stretches B–O"}, {"frequency_cm-1": 1064, "symmetry": "B2 (∥ b)", "relative_intensity": 5, "raman_active": true, "kinetic_energy": "B 51%, O 47%", "motion": "stretches B–O"}, {"frequency_cm-1": 1126, "symmetry": "A1 (∥ c)", "relative_intensity": 1, "raman_active": true, "kinetic_energy": "O 57%, B 42%", "motion": "stretches B–O"}, {"frequency_cm-1": 1126, "symmetry": "B1 (∥ a)", "relative_intensity": 0, "raman_active": true, "kinetic_energy": "O 53%, B 39%", "motion": "stretches B–O"}, {"frequency_cm-1": 1128, "symmetry": "B2 (∥ b)", "relative_intensity": 8, "raman_active": true, "kinetic_energy": "B 43%, O 36%, H 21%", "motion": "stretches B–O"}, {"frequency_cm-1": 1139, "symmetry": "A2", "relative_intensity": null, "raman_active": true, "kinetic_energy": "O 51%, B 45%", "motion": "stretches B–O"}, {"frequency_cm-1": 1153, "symmetry": "A1 (∥ c)", "relative_intensity": 1, "raman_active": true, "kinetic_energy": "H 65%, B 26%", "motion": "turns OH groups"}, {"frequency_cm-1": 1155, "symmetry": "A2", "relative_intensity": null, "raman_active": true, "kinetic_energy": "H 61%, B 24%", "motion": "turns OH groups"}, {"frequency_cm-1": 1176, "symmetry": "B1 (∥ a)", "relative_intensity": 26, "raman_active": true, "kinetic_energy": "H 53%, B 33%", "motion": "turns OH groups"}, {"frequency_cm-1": 1208, "symmetry": "B2 (∥ b)", "relative_intensity": 2, "raman_active": true, "kinetic_energy": "H 43%, B 35%, O 22%", "motion": "stretches B–O"}, {"frequency_cm-1": 1294, "symmetry": "B2 (∥ b)", "relative_intensity": 34, "raman_active": true, "kinetic_energy": "B 73%, O 27%", "motion": "stretches B–O"}, {"frequency_cm-1": 1294, "symmetry": "A1 (∥ c)", "relative_intensity": 35, "raman_active": true, "kinetic_energy": "B 73%, O 26%", "motion": "stretches B–O"}, {"frequency_cm-1": 1364, "symmetry": "B1 (∥ a)", "relative_intensity": 1, "raman_active": true, "kinetic_energy": "B 69%, O 29%", "motion": "stretches B–O"}, {"frequency_cm-1": 1367, "symmetry": "A2", "relative_intensity": null, "raman_active": true, "kinetic_energy": "B 69%, O 30%", "motion": "stretches B–O"}, {"frequency_cm-1": 1393, "symmetry": "A1 (∥ c)", "relative_intensity": 3, "raman_active": true, "kinetic_energy": "B 72%, O 27%", "motion": "stretches B–O"}, {"frequency_cm-1": 1395, "symmetry": "B2 (∥ b)", "relative_intensity": 1, "raman_active": true, "kinetic_energy": "B 71%, O 27%", "motion": "stretches B–O"}, {"frequency_cm-1": 1406, "symmetry": "B1 (∥ a)", "relative_intensity": 64, "raman_active": true, "kinetic_energy": "B 71%, O 28%", "motion": "stretches B–O"}, {"frequency_cm-1": 1481, "symmetry": "A2", "relative_intensity": null, "raman_active": true, "kinetic_energy": "B 70%, O 30%", "motion": "stretches B–O"}, {"frequency_cm-1": 3569, "symmetry": "A1 (∥ c)", "relative_intensity": 0, "raman_active": true, "kinetic_energy": "H 94%", "motion": "stretches O–H"}, {"frequency_cm-1": 3569, "symmetry": "A2", "relative_intensity": null, "raman_active": true, "kinetic_energy": "H 94%", "motion": "stretches O–H"}, {"frequency_cm-1": 3589, "symmetry": "B1 (∥ a)", "relative_intensity": 6, "raman_active": true, "kinetic_energy": "H 94%", "motion": "stretches O–H"}, {"frequency_cm-1": 3590, "symmetry": "B2 (∥ b)", "relative_intensity": 56, "raman_active": true, "kinetic_energy": "H 94%", "motion": "stretches O–H"}]}, "structure": {"cell": {"a": 13.479, "b": 6.949, "c": 4.387}, "sites": [["Ca", "4a", 0.0949, 0.205, 0], ["H", "4a", 0.0462, 0.483, 0.4731], ["B", "4a", 0.0716, 0.7128, 0.0333], ["B", "4a", 0.1439, 0.8444, 0.5529], ["B", "4a", 0.2309, 0.5946, 0.8373], ["O", "4a", 0.0319, 0.3463, 0.4561], ["O", "4a", 0.0699, 0.7551, 0.3569], ["O", "4a", 0.0966, 0.8801, 0.848], ["O", "4a", 0.1429, 0.5497, 0.9753], ["O", "4a", 0.1774, 0.0278, 0.4202], ["O", "4a", 0.2325, 0.7216, 0.5982]], "relaxed_in": "r²SCAN", "starting_structure": "a calculated one from the Materials Project"}, "ground_state": {"method": "r²SCAN", "program": "dft", "energy_above_hull_meV_per_atom": 0, "magnetic_order": "none"}, "notes_on_the_results": {"notes": ["The Born charges, as means over directions and each element's atoms, are 2.44 for Ca, 0.54 for H, 2.32 for B and −1.66 for O. A line's dipole needn't follow from the mean Born charges, since their principal values run from 0.30 to 0.87 for H, from 0.65 to 3.02 for B and from −2.78 to −0.80 for O."]}, "run_times": {"this_property": ["r²SCAN DFPT Γ-point phonons, permittivity and Born charges with their ground state (44 atoms, 24 k-points, further k-points of its own for the field's response): 93 s on 16 vCPUs (AMD EPYC)."]}}